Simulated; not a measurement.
{"formula": "NiCoGeO4", "space_group": "Imma", "property": "a calculation that gave no result", "of": {"calculation": "magnetocrystalline anisotropy", "settings": {"functional": "r2SCAN", "self-consistent": false}}, "method": {"name": "magnetocrystalline anisotropy, for the crystal as relaxed in r²SCAN+U (U = 2.4 eV on Ni and 2.3 eV on Co)", "program": "dft"}, "notes": ["The remaining notes are on the crystal's structure and ground state.", "In our tests on oxides, the gap in r²SCAN with a U missed measured ones by 0.5 eV on average, and was about as often too wide as too narrow.", "r²SCAN+U can choose the wrong magnetic order, or give one to a crystal that really has none."], "structure": {"cell": {"a": 5.845, "b": 5.883, "c": 8.277}, "sites": [["Ni", "4a", 0, 0, 0], ["Co", "4c", 0.25, 0.25, 0.25], ["Ge", "4e", 0, 0.25, 0.6263], ["O", "8h", 0, 0.0034, 0.7503], ["O", "8i", 0.2505, 0.25, 0.9978]], "relaxed_in": "r²SCAN+U (U = 2.4 eV on Ni and 2.3 eV on Co)", "starting_structure": "a calculated one from the Alexandria database"}, "ground_state": {"method": "r²SCAN+U", "program": "dft", "energy_above_hull_meV_per_atom": 19, "magnetic_order": "antiferromagnetic"}, "notes_on_the_results": {"notes": ["The anisotropy is not settled, since the spins' response to spin–orbit coupling comes out unstable. An unstable response may be the method's fault, or the calculated collinear order may be no minimum.", "The remaining notes are on the crystal's structure and ground state.", "The crystal lies 19 meV per atom above another structure of this formula, one built by analogy with a form of ZnNiGeO₄, in space group P4_122."]}, "run_times": {"this_calculation": ["r²SCAN single point with force-theorem magnetic anisotropy, stopped by an error, 3 runs (28 atoms, 32 k-points, spin-polarised): 85 s to 5.0 min each on 16 vCPUs (AMD EPYC), summing to 8.6 min."]}}